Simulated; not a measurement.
{"formula": "Y2RhIrB2N2", "space_group": "P-4m2", "property": "optical response and colour of a metal", "method": {"name": "r²SCAN", "program": "dft", "known_error": "In our tests on 21 metals, its reflectance near 633 nm missed the measured one by 4 percentage points in the median, but by 19 to 28 in copper, TiN and AuAl₂, and in an earlier test by 38 in VN."}, "notes": ["The spectrum is that of independent particles, without local fields or spin–orbit coupling. The free electrons' damping isn't calculated, but taken as 0.1 eV. The transitions between bands are smeared by 0.1 eV, and their lifetimes, which would smooth peaks and dips, are left out.", "A reflectance is a flat surface's at normal incidence, and the colour is that of its mirror reflection in daylight. They and ε are means over polarisations. The film is free-standing and has that mean ε, and the sunlight is AM1.5G. The sphere is far smaller than the wavelength, and a value for a range is a mean over photon energy.", "The lowest plasmon is taken as the first energy at which ε₁ rises through zero with an ε₂ under 2, or under 5 if that zero is sharp. The strongest peak of energy loss can lie far higher. Over 8 eV ε₁ often grazes zero, so the plasmon can be many eV wide, and another zero could have counted. Its energy hasn't been tested against measurement."], "structure": {"cell": {"a": 3.708, "c": 7.442}, "sites": [["Y", "2g", 0, 0.5, 0.3373], ["Rh", "1a", 0, 0, 0], ["Ir", "1b", 0.5, 0.5, 0], ["B", "2g", 0, 0.5, 0.8445], ["N", "2g", 0, 0.5, 0.6436]], "relaxed_in": "r²SCAN", "starting_structure": "a calculated one from the Open Quantum Materials Database"}, "values": {"unscreened_plasma_energy_of_free_electrons_eV": 3.16, "least_unscreened_plasma_energy_over_polarisations_eV": 3.04, "polarisation_of_plasmon_and_onset": "none, as they are those of the mean ε", "lowest_plasmon_eV": 12.54, "interband_onset_eV": null, "reflectance_percent": {"450 nm": 33, "550 nm": 39, "633 nm": 42, "650 nm": 41}, "permittivity_at_633_nm": {"ε1": 3.8, "ε2": 11}, "interband_ε2": {"0.5 eV": 11, "0.75 eV": 19, "1 eV": 40, "1.25 eV": 19, "1.5 eV": 10, "2 eV": 10, "3 eV": 9.1, "5 eV": 7.1}, "colour_CIELAB": {"L*": 69, "a*": -1, "b*": 8, "C*": 8}, "sunlight_absorbed_by_an_opaque_piece_percent": 54, "daylight_through_a_10_nm_film_percent": 41, "width_of_hyperbolic_range_eV": 0.0, "absorption_of_a_small_sphere_in_water_um2_per_um3": {"400 to 700 nm": 17, "700 to 1350 nm": 7.9}, "mean_interband_ε2_from_800_to_2500_nm": 22}, "ground_state": {"method": "r²SCAN", "program": "dft", "energy_above_hull_meV_per_atom": 0, "magnetic_order": "none"}, "notes_on_the_results": {"notes": ["The free electrons' plasma energy is 3.16 eV (3.2 across c and 3.0 along c). The mean ε₁ first rises through zero at 0.57 eV, but with an ε₂ of 17 that is too damped to count as a plasmon. The lowest zero that is sharp, or has little loss, is the plasmon at 12.54 eV.", "Up to 8 eV, the mean ε₂ of the transitions between bands has a local peak of 40 at 1.0 eV. It is already over 1 at 0.3 eV, the lowest energy that is looked at, so no onset is given. A clear window, in which it stays under 1 just above the plasmon, is looked for only where the plasmon lies under 5 eV.", "At 633 nm, depending on the polarisation, it reflects 44% across c and 36% along c, a contrast of 8 points.", "Between 0.5 and 5 eV, a small sphere of it in water absorbs with its most prominent peak at 2.49 eV, where its cross-section for each volume is 21 μm² per μm³ and ε is 0.84 + 7.0i for the polarisation that absorbs most. By 5 eV that cross-section has risen further, to 48. The sphere's plasmon needs ε₁ near −3.5 and a small ε₂.", "From 3.87 eV to 5.28 eV, ε₁ is negative for one polarisation and positive for another, and that is the widest of several such stretches. But to count as hyperbolic it has to be larger in size than ε₂ in both, and no such range is 0.05 eV wide. Within that stretch it comes nearest at 4.64 eV, where ε is 4.9 + 6.9i across c and −2.3 + 7.3i along c."]}, "run_times": {"this_property": ["r²SCAN single point with independent-particle optics (8 atoms, 576 k-points, 53 empty bands, k·p interpolation between the k-points): 30 min on 4 vCPUs (AMD EPYC)."]}}